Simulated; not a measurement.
{"material": "amorphous C₅₂H₃₇Si₁₁ at 1.723 g/cm³", "nominal_atomic_percent": {"C": 52.0, "H": 37.0, "Si": 11.0}, "how_its_cells_were_made": "Learned potentials (NEPs) cooled 6 melts of about 135 atoms (starting temperature 3600 to 3900 K) at 7.8 to 34 K/ps, at the stated density. Of several coolings of each, the amorphous one of lowest energy was annealed by the learned potential PET-MAD. The amorphous ones were 5 from NEP89. VASP, in r²SCAN+rVV10 without spin, then relaxed each glass's atoms at 0 K. Springs hindered gas molecules from forming while it was hot. The density is an input. So fast a quench leaves far more dangling bonds than a real film has, and the composition may really crystallise or unmix.", "remarks": ["Some of these results are doubtful; see the notes after them."], "cell": "Number 1 of 5. One cell's values scatter about the glass's.", "atoms_in_the_cell": {"C": 70, "H": 50, "Si": 15}, "structure": {"method": "A learned potential's quench, last relaxed in r²SCAN+rVV10 by our DFT code.", "cubic_cell_side_angstrom": 10.815, "positions_angstrom": {"C": [[9.32, 10.64, 7.91], [7.63, 5.41, 0.52], [7.07, 5.42, 1.99], [2.74, 2.14, 5.35], [1.29, 5.16, 2.6], [5.3, 1.73, 4.92], [4.13, 3.28, 0.18], [6.74, 6.1, 10.54], [9.33, 3.65, 0.7], [0.26, 1.43, 10.61], [4.45, 5.9, 4.12], [2.57, 9.76, 9.32], [9.55, 9.59, 0.37], [1.36, 2.7, 3.02], [9.31, 10.0, 1.81], [7.22, 7.63, 6.23], [5.59, 10.39, 8.47], [0.78, 8.15, 8.9], [2.46, 4.43, 4.51], [7.67, 2.36, 5.03], [1.23, 9.0, 6.03], [8.08, 10.63, 8.75], [0.32, 4.72, 9.64], [7.76, 1.74, 6.32], [4.3, 10.36, 7.68], [3.36, 6.25, 1.99], [0.37, 10.13, 6.49], [3.39, 9.18, 8.22], [3.08, 3.54, 10.22], [4.39, 7.1, 10.75], [6.73, 0.93, 6.79], [2.23, 6.29, 2.95], [10.18, 3.51, 1.93], [2.88, 5.87, 4.33], [1.79, 3.96, 3.34], [5.76, 6.06, 1.8], [3.09, 6.5, 0.52], [7.04, 4.85, 7.46], [5.41, 9.18, 5.74], [6.43, 2.38, 4.31], [10.36, 0.17, 2.22], [5.23, 6.89, 4.97], [9.78, 5.54, 9.8], [5.59, 0.8, 5.97], [0.22, 1.29, 1.35], [2.62, 9.32, 2.57], [7.89, 10.14, 2.34], [0.3, 2.54, 2.1], [6.73, 8.92, 6.1], [2.63, 3.61, 5.6], [4.57, 6.09, 2.6], [4.7, 10.43, 6.19], [6.75, 0.1, 8.03], [4.72, 8.18, 5.09], [2.26, 10.54, 2.14], [0.77, 0.65, 6.31], [6.39, 6.57, 5.73], [5.61, 6.44, 0.47], [6.64, 5.11, 6.02], [1.99, 1.01, 5.64], [9.84, 9.72, 7.05], [9.81, 6.97, 5.29], [7.11, 0.44, 1.64], [1.31, 9.29, 9.6], [2.82, 4.04, 7.02], [7.14, 4.36, 3.09], [0.93, 0.01, 1.63], [3.99, 2.13, 4.58], [6.37, 3.23, 3.13], [9.07, 5.14, 0.33]], "H": [[8.59, 2.32, 4.43], [3.02, 0.51, 2.02], [4.41, 7.04, 9.67], [6.2, 5.02, 8.13], [1.25, 4.99, 1.52], [5.65, 2.99, 2.35], [7.86, 5.5, 7.75], [4.11, 8.44, 8.61], [1.34, 1.6, 10.46], [6.98, 0.22, 0.58], [2.03, 3.52, 7.57], [3.83, 10.53, 5.57], [5.72, 4.55, 5.82], [10.32, 0.5, 3.26], [8.37, 3.13, 0.79], [2.95, 10.64, 9.84], [4.81, 4.9, 4.34], [3.99, 2.85, 3.77], [2.39, 0.17, 5.11], [2.74, 2.74, 9.57], [4.63, 2.32, 0.17], [4.4, 8.16, 0.21], [3.72, 0.47, 7.85], [0.11, 1.45, 6.63], [7.36, 9.2, 2.22], [2.59, 6.5, 5.17], [8.99, 7.12, 4.58], [4.38, 6.13, 7.76], [7.39, 9.73, 6.33], [7.62, 1.4, 1.73], [6.11, 0.54, 2.08], [9.97, 0.66, 8.14], [2.34, 7.3, 0.48], [9.14, 5.09, 9.03], [10.04, 9.39, 4.37], [2.12, 9.37, 5.51], [6.94, 6.39, 9.52], [7.09, 8.62, 10.47], [9.39, 2.82, 8.84], [8.68, 1.86, 6.88], [5.6, 9.8, 9.39], [8.22, 0.62, 9.49], [3.66, 9.12, 2.79], [1.83, 1.82, 3.42], [7.94, 10.33, 3.42], [3.73, 8.39, 4.69], [4.55, 4.04, 0.84], [3.75, 3.59, 7.42], [7.38, 3.82, 7.61], [0.45, 4.69, 8.54]], "Si": [[2.23, 5.21, 10.04], [8.38, 9.05, 9.87], [0.32, 10.35, 10.7], [0.14, 8.27, 4.7], [10.1, 8.27, 1.6], [9.88, 7.37, 9.01], [10.13, 5.02, 5.45], [9.08, 7.78, 6.82], [2.92, 5.81, 7.8], [10.31, 4.96, 3.14], [7.96, 4.46, 4.83], [1.98, 8.01, 7.48], [1.36, 7.97, 2.78], [8.96, 6.31, 1.87], [10.29, 3.02, 10.02]]}}, "density": {"method": "It's an input.", "g_per_cm3": 1.72}, "pressure": {"method": "The static pressure at that density, in r²SCAN+rVV10 by our DFT code.", "known_error": "It was within 1.5 GPa of VASP's in 19 films. It depends on the quench, and isn't a prediction of a deposited film's stress.", "gpa": 0.1}, "thermal_conductivity": {"method": "Calculated by the harmonic theory of Allen and Feldman, in r²SCAN+rVV10 without spin, by our plane-wave PAW DFT code. That relaxed the cell's atoms again at its volume, to 0.003 eV/Å, and found its force constants by perturbation theory, at 500 eV and the k-point (¼, ¼, ¼). They were interpolated to 4×4×4 wavevectors. The long-ranged forces of the Born charges are left out in this cell, where the filled and empty levels at that k-point, which may be a defect's, lie within 0.5 eV, and the levels there are smeared by 0.05 eV. A mode's diffusivity sums its couplings to the others by the heat flux, and we gave that sum's delta function a Gaussian's standard deviation of 2.2 meV, which is four spacings of the lower half of the modes. The modes have Bose–Einstein statistics, and the structure is frozen at every temperature. Anharmonicity, the long free paths of sound waves, any electrons' heat and a film's interfaces are left out.", "known_error": "It failed its check, and can read far too low. For 17 films of silicon nitride, silicon and carbon at room temperature, it gave a median 0.7 of the measured value, and 0.4 to 1.0 for eight in ten. It told them apart no better than one constant does. Hydrogenated silicon came out at a third of the measured value, and a bulk diamond-like carbon at under a tenth. Three carbon films read 0.8 to 1.5 at room temperature, and 0.4 to 0.9 at 100 K.", "at_300_k_w_per_m_k": 0.668, "along_x_y_and_z_at_300_k_w_per_m_k": [0.753, 0.725, 0.525], "by_temperature_w_per_m_k": {"100 K": 0.298, "150 K": 0.432, "200 K": 0.534, "250 K": 0.61, "300 K": 0.668, "400 K": 0.746, "500 K": 0.794, "600 K": 0.826}}, "notes_on_the_results": {"remarks": ["1 of the 6 melts ended with crystallites or stacked layers, and is left out.", "The cells together hold free molecules, which a real film might lose: 2 CH4."]}, "run_times": ["r²SCAN+rVV10 relaxation, perturbation theory and Allen–Feldman sums in our DFT code (135 atoms): 703 s on 16 vCPUs (AMD EPYC)."]}